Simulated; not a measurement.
{"formula": "KNa(O2)2", "space_group": "P2/c", "property": "band gap", "method": {"name": "HSE06, without phonons or spin–orbit coupling", "program": "dft", "known_error": "We have no test on such magnets, and in our tests on 44 magnetic insulators of 3d metals HSE06 missed the measured gap by 0.7 eV on average."}, "notes": ["Whether the gap is direct is judged in the zone of the magnetic cell, which is twice as large as the crystal's primitive cell and folds its bands.", "The remaining notes are on the crystal's structure and ground state.", "r²SCAN can choose the wrong magnetic order, or give one to a crystal that really has none."], "caution": "The crystal's structure or ground state is in some doubt; see the notes after the results.", "values": {"band_gap_eV": 2.53, "gap_type": "direct", "least_direct_gap_eV": 2.53, "sizes_of_the_largest_moments_within_atomic_spheres_μB": {"O": 0.32}}, "structure": {"cell": {"a": 7.001, "b": 3.937, "c": 7.51, "beta": 116.81}, "sites": [["K", "2e", 0, 0.1611, 0.25], ["Na", "2f", 0.5, 0.6515, 0.25], ["O", "4g", 0.2712, 0.1652, 0.0868], ["O", "4g", 0.2875, 0.3397, 0.942]], "relaxed_in": "r²SCAN", "starting_structure": "a calculated one from the Alexandria database"}, "ground_state": {"method": "r²SCAN", "program": "dft", "energy_above_hull_meV_per_atom": 20, "band_gap_eV": 0.76, "magnetic_order": "antiferromagnetic", "kind_of_order_is_decided_in_this_method": false}, "notes_on_the_results": {"notes": ["The remaining notes are on the crystal's structure and ground state.", "The crystal's relaxation began in space group C2/m with 6 atoms in the primitive cell, and didn't keep that symmetry.", "The magnetic order is undecided, since the orders that were compared may have ended in different structures or states."]}, "run_times": {"this_property": ["HSE06 single point with band energies (24 atoms, 3×3×3 k-mesh, bands at 10 k-points, spin-polarised): 58 s on 16 vCPUs (Intel Xeon)."]}}